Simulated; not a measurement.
{"formula": "Ti3AlC", "space_group": "Pm-3m", "property": "dilute substitutional solute", "of": {"solute": "Co"}, "method": {"name": "r²SCAN supercell, relaxed in a fixed cell and corrected for its strain", "program": "dft", "known_error": "In pure non-magnetic metals, plain r²SCAN missed 22 measured heats of solution by 0.13 eV on average and up to 0.5, 32 changes of volume by 0.6 Å³ and up to 3.8, with transition metals' the worst, and 18 bindings with a vacancy by 0.07 eV and up to 0.2, and all three heats at saturation were 0.3 to 0.7 eV too high; no compound was checked."}, "notes": ["One atom of Co took the place of one of Al or Ti or C in a supercell of 50 atoms that repeats every 9.3 Å, and the atoms were relaxed in the fixed cell. Each of three unlike sites was calculated."], "structure": {"cell": {"a": 4.167}, "sites": [["Ti", "3c", 0, 0.5, 0.5], ["Al", "1a", 0, 0, 0], ["C", "1b", 0.5, 0.5, 0.5]], "relaxed_in": "r²SCAN", "starting_structure": "a calculated one from the Materials Project"}, "values": {"replaces": "Al", "heat_of_solution_from_its_element_eV": 0.08, "chemical_potential_of_the_replaced_atom_for_that_heat_from_its_element_eV": -0.95, "heat_of_solution_at_saturation_eV": 0.82, "change_of_volume_Å3_per_solute_atom": -2.7, "solute_moment_μB": 1.9}, "ground_state": {"method": "r²SCAN", "program": "dft", "energy_above_hull_meV_per_atom": 0, "magnetic_order": "none"}, "notes_on_the_results": {"notes": ["Its heat of solution on Al is 0.08 eV, counted from ferromagnetic fcc Co (space group Fm-3m, lower in r²SCAN than its usual form). That is for the growth of the host that favours the solute most, with a chemical potential, counted from the element at 0 K, of −0.95 eV for Al, in equilibrium with solid Ti₃Al from the Materials Project and solid Ti₃C₂ from Alexandria. The heat would be 1.32 eV on Ti and 2.02 eV on C, in the growth that favours each. So those differences needn't be site preferences. The Co prefers the site of Al to that of Ti by 1.32 eV where the host is grown poorest in Al or C, and the site of Al to that of Ti by 0.99 eV where it is poorest in Ti. At saturation the heat on Al is 0.82 eV, with chemical potentials, counted from the elements at 0 K, of −0.74 eV for Co and −0.95 eV for Al, in equilibrium with solid Ti₃Al from the Materials Project, solid Ti₃C₂ from Alexandria and solid TiCo from the Materials Project. That heat depends on how stable solid Ti₃C₂ really is, for which only a predicted structure was used. The higher the heat at saturation, the less dissolves. r²SCAN puts the magnetic metal Co too low in energy beside many of its compounds, so a heat that is counted from it may be some tenths of an eV too high, above all where the solute loses its moment.", "With the Co on Al, relaxing moves the nearest atoms: 12 Ti by 0.05 Å inwards. The Co stays on the site, and as nearest neighbours has 12 Ti at 2.90 Å. By the cell's stress and the host's bulk modulus, each atom of Co would shrink the crystal by 2.7 Å³, or 19% of a mean atom's volume. The Co has a moment of 1.87 μB. A real solute's may fluctuate or be screened, which this calculation can't show, and its size and heat depend on it. The cell has a net moment of 1.53 μB, along the solute's.", "On Ti the Co would change the volume by −5.4 Å³, has a moment of 1.57 μB, and has 2 C at 1.97 Å. On C it would change the volume by +14.8 Å³, has next to no moment, and has 6 Ti at 2.19 Å.", "No site between the atoms was calculated. Each cell was relaxed again after the Co had been pushed 0.3 Å off its place, so that no symmetry could hold it. That gained no more than 0.02 eV. A lower form may still have been missed. Zero-point motion and the entropy of vibrations are left out."]}, "run_times": {"this_property": ["Choice of a supercell: 2 s on 16 vCPUs (Intel Xeon).", "r²SCAN single point, 9 runs: from 19 s (5 atoms, 2,400 k-points) to 4.9 min (50 atoms, 240 k-points, spin-polarised) on 16 vCPUs (AMD EPYC), summing to 15 min.", "r²SCAN relaxation in a fixed cell, 13 runs (50 atoms, 3×3×3 k-mesh): from 23 s (3 steps) to 2.0 min (spin-polarised, 6 steps) on 16 vCPUs (AMD EPYC), summing to 13 min.", "Together these used 7.5 vCPU-hours.", "Its runs, timed or not, include those on the perfect crystal, but not any shared ones behind its elements' energies and its competing phases."]}}